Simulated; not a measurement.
{"formula": "In2Ge2O7", "space_group": "Fd-3m", "property": "Seebeck coefficient against doping and temperature", "of": {"carriers": "holes"}, "method": {"name": "Boltzmann equation at a constant relaxation time, on HSE06's bands with spin–orbit coupling, as our own script fitted them to its levels and r²SCAN's", "program": "The DFT code and BoltzTraP2 26.3.1"}, "notes": ["BoltzTraP2 interpolated the bands from 62 k-points that symmetry leaves distinct, and misses further points near the edges by about 2 meV.", "Each mass is that of one parabolic band with as many holes and the same conductivity or Seebeck coefficient.", "While one sign of carrier conducts, the coefficient depends on how the relaxation time changes with energy, and not on its length. The second set of values has scattering in proportion to the density of states, which in doped crystals missed measurements by more, nearly always falling short, and sometimes had the wrong sign.", "Doping only moves the Fermi level in the static crystal's bands, which is crude at 10²¹ per cm³. Phonon drag and polarons are left out, and whether the crystal can be so doped or so heated isn't calculated.", "The remaining notes are on the crystal's structure and ground state.", "The gap of an oxide of Zn, Cd, In or tetravalent Sn in r²SCAN is often half the real one."], "caution": "Some of these results are doubtful; see the notes after them.", "values": {"net_doping_per_cm3": [1e+18, 1e+19, 1e+20, 1e+21], "seebeck_coefficient_microvolt_per_K": {"300 K": [806, 608, 410, 214], "600 K": [851, 653, 454, 254], "900 K": [868, 669, 471, 270]}, "seebeck_coefficient_with_scattering_by_density_of_states_microvolt_per_K": {"300 K": [778, 580, 384, 205], "600 K": [874, 675, 477, 282], "900 K": [894, 696, 498, 298]}, "conductivity_over_relaxation_time_1e18_per_ohm_m_s": {"300 K": [0.0075, 0.075, 0.74, 7.1], "600 K": [0.0061, 0.061, 0.61, 6.0], "900 K": [0.0053, 0.053, 0.53, 5.2]}, "fermi_level_below_the_valence_band_top_eV": {"300 K": [-0.18, -0.12, -0.06, 0.0], "600 K": [-0.41, -0.3, -0.18, -0.05], "900 K": [-0.66, -0.48, -0.3, -0.11]}, "conductivity_mass_in_electron_masses": {"300 K": [3.8, 3.8, 3.8, 3.9], "600 K": [4.6, 4.6, 4.6, 4.7], "900 K": [5.3, 5.3, 5.3, 5.4]}, "seebeck_mass_in_electron_masses": {"300 K": [11, 11, 11, 11], "600 K": [8.0, 8.0, 7.9, 7.6], "900 K": [6.0, 6.0, 6.0, 5.8]}, "highest_power_factor_over_relaxation_time_1e10_W_per_m_K2_s": {"300 K": 33, "600 K": 39, "900 K": 38}, "doping_at_that_power_factor_per_cm3": {"300 K": 1e+21, "600 K": 1e+21, "900 K": 1e+21}, "seebeck_coefficient_at_that_power_factor_microvolt_per_K": {"300 K": 214, "600 K": 254, "900 K": 270}, "gap_of_these_bands_eV": 3.09}, "structure": {"origin_choice": 2, "cell": {"a": 9.738}, "sites": [["In", "16c", 0, 0, 0], ["Ge", "16d", 0.5, 0.5, 0.5], ["O", "8a", 0.125, 0.125, 0.125], ["O", "48f", 0.4214, 0.125, 0.125]], "relaxed_in": "r²SCAN", "starting_structure": "a calculated one from the Materials Project"}, "ground_state": {"method": "r²SCAN", "program": "dft", "energy_above_hull_meV_per_atom": 0, "magnetic_order": "none"}, "notes_on_the_results": {"notes": ["The bands are r²SCAN's, corrected by a fit to HSE06's own levels at 33 k-points. Near the edges the fit misses a point that is left out of it by about 2 meV, on average.", "The bands have a gap of 3.09 eV, against a gap of 2.07 eV in r²SCAN with spin–orbit coupling.", "Within 0.3 eV of their top, the valence bands have maxima at X (3 valleys, shared by 2 bands), at Γ (one valley, 0.01 eV lower), at Γ (one valley, shared by 2 bands, 0.04 eV lower) and at L (4 valleys, 0.30 eV lower). Valleys with a barrier of under 15 meV between them count as one.", "The highest power factor is sought among the dopings of 10¹⁷ to 10²¹ per cm³ that give the coefficient the carriers' own sign, and leave the Fermi level within 0.5 eV of the gap. At 300, 600 and 900 K it is still rising at one of those limits."], "on_the_method": {"known_error": "In our only tests with gaps over 1 eV in r²SCAN, on three oxides and TiCoSb, whose gaps reach 2.2 eV, it fell short of all 14 measured coefficients, typically by a third."}}, "run_times": {"this_property": ["r²SCAN+SOC single point with band energies, 5 runs (22 atoms, 4×4×4 k-mesh): from 9 s (bands at 3 k-points) to 32 s (bands at 66 k-points) on 16 vCPUs (AMD EPYC), summing to 83 s.", "Gaussian-process model of a hybrid's correction to the bands, 3 runs: 1 to 2 s each on 4 vCPUs (AMD EPYC), summing to 4 s.", "HSE06+SOC single point with band energies, 3 runs (22 atoms, 16 k-points, light settings): from 2.0 min (bands at 9 k-points) to 2.6 min (bands at 12 k-points) on 16 vCPUs (AMD EPYC), summing to 6.9 min.", "BoltzTraP2, band interpolation and Boltzmann transport (22 atoms, 12 bands, 62 irreducible k-points): 5 s on 4 vCPUs (AMD EPYC).", "BoltzTraP2, band interpolation and search for valleys (22 atoms, 12 bands, 62 irreducible k-points): 2 s on 4 vCPUs (AMD EPYC).", "Together these used 2.2 vCPU-hours."]}}